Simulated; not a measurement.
{"formula": "Sr2BiCu3O6", "space_group": "P4/mmm", "property": "effective masses", "method": {"name": "r²SCAN without spin–orbit coupling or phonons, as the bare bands' conductivity masses, averaged over each edge's carriers at 300 K", "program": "The DFT code and BoltzTraP2 26.3.1", "known_error": "We have no test on magnets or on bands as narrow as its holes', whose masses depend strongly on the functional, and whose real carriers often hop as small polarons."}, "notes": ["A carrier's mass is the harmonic mean over directions.", "The distance to the next band is the least at one k-point, among the states within 0.1 eV of the edge.", "Spin–orbit coupling on its heavy atoms can change the masses markedly.", "The moments are held in their order, which a real crystal may have lost at 300 K. Another order, even of nearly the same energy, can halve or double a heavy mass.", "Values are capped at 50 mₑ. A heavier mass is only rough, and the interpolation's noise can make it far too light.", "The remaining notes are on the crystal's structure and ground state.", "r²SCAN binds monovalent Cu in oxides too weakly against divalent Cu and the metal, by about 0.1 eV for each Cu atom in our test against measurement. So it makes Cu₂O unstable against CuO and Cu, though the real one is stable.", "r²SCAN can choose the wrong magnetic order, or give one to a crystal that really has none."], "caution": "Some of these results are doubtful; see the notes after them.", "structure": {"cell": {"a": 3.818, "c": 11.679}, "sites": [["Sr", "2g", 0, 0, 0.3051], ["Bi", "1a", 0, 0, 0], ["Cu", "1d", 0.5, 0.5, 0.5], ["Cu", "2h", 0.5, 0.5, 0.1517], ["O", "2h", 0.5, 0.5, 0.3464], ["O", "4i", 0, 0.5, 0.1363]], "relaxed_in": "r²SCAN", "starting_structure": "a calculated one from the Alexandria database"}, "values": {"electron_mass_mₑ": 1.0, "electron_masses_by_direction_mₑ": {"in the ab plane": 0.7, "along c": 9.9}, "electron_density_of_states_mass_mₑ": 2.2, "effective_density_of_conduction_states_at_300_K_per_cm3": 8e+19, "distance_to_the_next_conduction_band_of_its_spin_eV": 0.0, "hole_mass_mₑ": 5.2, "hole_masses_by_direction_mₑ": {"in the ab plane": 3.5, "along c": "over 50"}, "hole_density_of_states_mass_mₑ": 12, "effective_density_of_valence_states_at_300_K_per_cm3": 9.9e+20, "distance_to_the_next_valence_band_of_its_spin_eV": 0.0}, "ground_state": {"method": "r²SCAN", "program": "dft", "energy_above_hull_meV_per_atom": 81, "magnetic_order": "antiferromagnetic"}, "notes_on_the_results": {"notes": ["Two bands of one spin meet at the conduction bottom, to within 5 meV.", "Holes: 3.50 mₑ in the ab plane and 610 along c, with a harmonic mean of 5.24. Their density-of-states mass, with all bands and valleys, is 11.6 mₑ. Two bands of one spin meet at the edge, to within 5 meV.", "The gap of these bands, 0.35 eV, is well under HSE06's, 2.30, but HSE06 can overstate the gaps of such compounds, so either may be the nearer.", "The magnetic cell is twice as large as the crystal's primitive cell. That folds the bands, so the next band can be the same one, brought from another wavevector.", "The remaining notes are on the crystal's structure and ground state.", "Without a U, the gap in r²SCAN of a compound with moments on an open d shell can be several times too narrow."]}, "run_times": {"this_property": ["r²SCAN single point with band energies, 7 runs (24 atoms, 128 k-points, spin-polarised): from 21 s (bands at 1 k-point) to 2.0 min (bands at 320 k-points) on 16 vCPUs, summing to 7.3 min.", "BoltzTraP2, band interpolation and Boltzmann transport (24 atoms, 16 bands, 531 irreducible k-points): 19 s on 4 vCPUs (AMD EPYC).", "Together these used 2.0 vCPU-hours."]}}